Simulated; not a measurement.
{"formula": "Na2Ga2Te3", "space_group": "C2/m", "property": "refractive index and optical absorption", "method": {"name": "r²SCAN+rVV10 by independent particles, moved to HSE06's gap, without excitons, local fields, phonons or spin–orbit coupling", "program": "dft", "known_error": "In our tests on 54 crystals with direct gaps over 1.2 eV, it missed the refractive index measured below the gap by 3% on average, while Abbe numbers were about a quarter too high, and absorption near the edge was often only half the measured."}, "notes": ["If p, d or f levels of Te form a band edge, spin–orbit coupling mixes them, which can shrink the spread between polarisations.", "The onsets share the error of HSE06's gap. In our tests on 150 semiconductors to which it gave 1 to 4 eV, HSE06 missed the measured gap by 0.3 eV on average, and was up to about 1 eV too narrow in ionic ones.", "Coordinates of k are in the reciprocal axes of the conventional cell.", "The remaining notes are on the crystal's structure and ground state.", "The gap in r²SCAN+rVV10 is typically 20 to 30% too narrow, by our tests."], "caution": "Some of these results are doubtful; see the notes after them.", "values": {"refractive_index_at_long_wavelengths": 2.71, "electronic_permittivity": 7.36, "refractive_index_at_589_nm": 3.14, "refractive_index_at_589_nm_by_polarisation": {"at 5° from c": 3.12, "along b": 3.15, "nearly perpendicular to the bc plane": 3.15}, "birefringence_at_long_wavelengths": 0.165, "birefringence_at_589_nm": 0.031, "abbe_number": null, "onset_of_direct_absorption_at_1_per_μm_eV": 2.11, "onset_above_band_gap_eV": 0.22, "onset_of_direct_absorption_at_10_per_μm_eV": 2.59, "direct_absorption_at_589_nm_per_μm": 0.97, "efficiency_of_an_ideal_solar_cell_0.5_μm_thick_by_direct_absorption_percent": 19.1}, "structure": {"cell": {"a": 7.401, "b": 12.826, "c": 8.978, "beta": 105.96}, "sites": [["Na", "2a", 0, 0, 0], ["Na", "2d", 0, 0.5, 0.5], ["Na", "4g", 0, 0.3314, 0], ["Ga", "8j", 0.0464, 0.1664, 0.6395], ["Te", "4i", 0.2513, 0, 0.7585], ["Te", "8j", 0.2478, 0.1672, 0.2435]], "relaxed_in": "r²SCAN+rVV10", "starting_structure": "a calculated one, made by putting other elements into a structure from the Materials Project or the Crystallography Open Database and relaxing it with the learned potential PET-OMat"}, "ground_state": {"method": "r²SCAN+rVV10", "program": "dft", "energy_above_hull_meV_per_atom": 0, "magnetic_order": "none"}, "notes_on_the_results": {"notes": ["Every transition is moved up by 0.32 eV, which makes the least direct gap 1.91 eV, as in HSE06. That is also its band gap, to within 0.02 eV.", "The transition across r²SCAN+rVV10's least direct gap, at the zone-boundary point k = (0, 0, 0.5), is allowed: its Kane energy 2|p|²/m is 1.43 eV, as a mean over polarisations.", "Some polarisation reaches 1 per μm at 1.94 eV, and at 2.45 eV all of them do, a spread of 0.51 eV. The first polarisation lies perpendicular to the ab plane and the last along b, 90° apart.", "Up to 9 eV, the mean ε₂, smoothed by 0.1 eV, has a peak of 12 at 4.3 eV.", "Light of 589 nm lies above the direct gap, so the index there is the real part of a complex one, which we haven't tested and which can change fast with the wavelength. The mean index rises by 0.5506 from 656 to 486 nm, for an Abbe number of 3.9, which doesn't count, since the crystal absorbs at or near those wavelengths.", "Sunlight (AM1.5G) offers 17.0 mA/cm² above the band gap of 1.90 eV, of which a film 500 nm thick on a mirror, with no reflection at its front, absorbs 13.1. With only the radiative loss of a perfect absorber with that gap, a film's efficiency would be 19.1%.", "Spin–orbit coupling, which is left out, narrows the least direct gap by 0.12 eV, and may move the onsets by as much."]}, "run_times": {"this_property": ["HSE06 single point with band energies (14 atoms, 3×3×3 k-mesh, bands at 7 k-points): 27 s on 16 vCPUs (AMD EPYC).", "r²SCAN+rVV10 single point with independent-particle optics (14 atoms, 48 k-points, 165 bands, k·p interpolation between the k-points): 2.1 min on 4 vCPUs (Intel Xeon).", "r²SCAN+rVV10 single point with independent-particle optics (14 atoms, 48 k-points, 1 k-point for the optics, 27 empty bands): 50 s on 4 vCPUs (Intel Xeon).", "Together these used 19 vCPU-minutes."]}}